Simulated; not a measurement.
{"formula": "Sc2RhGe", "space_group": "P2_1/m", "property": "relaxed structure and formation energy", "method": {"name": "r²SCAN", "program": "dft", "known_error": "On alloys and other crystals with few anions or none in our tests, it missed measured formation enthalpies by 0.05 eV per atom and volumes by 1.5% on average. Its competing phases and elements may have used any of our builds. Put on one zero, their energies agreed within 0.13 meV per atom in nine of ten, but about one magnetic run in fifty ended in another state."}, "notes": ["A learned potential took the relaxation's first steps, and DFT finished it. No distortion of lower symmetry was looked for, except any that an order of spins or orbitals brings, so the crystal may be unstable against one.", "The hull is built from a list of measured and predicted phases of these elements, in the same method. Most of those were relaxed by a learned potential and then loosely by DFT, which in a few left the potential's cell as it was.", "In our tests the cohesive energies of 22 transition metals missed by 0.4 eV per atom on average, and a compound carries its elements' errors in proportion.", "The states at the Fermi level are averaged over about 0.1 eV.", "A label such as Sc1 counts that element's sites, in the structure's order.", "The formation energy is relative to hcp Sc (ferromagnetic in r²SCAN, unlike the real metal; the moments lower that metal by about 40 meV per Sc atom), fcc Rh and diamond Ge.", "Our list of phases has no other structure of this formula, so none was compared."], "values": {"formation_energy_eV_per_atom": -0.926, "energy_above_hull_meV_per_atom": 81, "cohesive_energy_eV_per_atom": 5.27, "band_gap_eV": 0.0, "states_at_fermi_level_per_eV_per_atom": 0.39, "unenhanced_sommerfeld_coefficient_mJ_per_K2_per_mol_of_atoms": 0.92, "density_g_per_cm3": 6.05, "volume_Å3_per_atom": 18.21, "magnetic_order": "none", "dimensions_of_bonding": 3, "is_polar": false, "nearest_neighbours_Å": {"Sc–Rh": 2.7, "Rh–Ge": 2.73}, "neighbours": {"Sc1": "4 Rh (1 at 2.76, 2 at 2.77 and 1 at 2.91 Å), 3 Ge (1 at 2.85 and 2 at 2.86 Å) and 6 Sc at 3.14 to 3.48 Å", "Sc2": "3 Rh (1 at 2.70 and 2 at 2.81 Å), 4 Ge (2 at 2.82 and 2 at 2.85 Å) and 6 Sc at 3.14 to 3.49 Å", "Rh": "7 Sc at 2.70 to 2.91 Å and 3 Ge (2 at 2.73 and 1 at 3.20 Å)", "Ge": "3 Rh (2 at 2.73 and 1 at 3.20 Å) and 7 Sc (2 at 2.82, 3 at 2.85 and 2 at 2.86 Å)"}, "lowest_mixture_of_other_formulas": [{"formula": "Sc4Ge3", "space_group": "I-43d", "share_of_atoms": 0.438, "formation_energy_eV_per_atom": -0.928, "structure_is_from": "OQMD"}, {"formula": "ScRh", "space_group": "Pm-3m", "share_of_atoms": 0.375, "formation_energy_eV_per_atom": -1.075, "structure_is_from": "the Materials Project"}, {"formula": "ScRhGe", "space_group": "P-62m", "share_of_atoms": 0.188, "formation_energy_eV_per_atom": -1.055, "structure_is_from": "the Materials Project"}], "energy_above_that_mixture_meV_per_atom": 81}, "structure": {"cell": {"a": 5.478, "b": 4.375, "c": 6.604, "beta": 113.05}, "sites": [["Sc", "2e", 0.1888, 0.25, 0.4203], ["Sc", "2e", 0.2306, 0.25, 0.9083], ["Rh", "2e", 0.6465, 0.25, 0.3015], ["Ge", "2e", 0.6775, 0.25, 0.7954]], "relaxed_in": "r²SCAN", "before_relaxation": {"source": "a calculated one from the Alexandria database", "space_group": "P2_1/m", "cell": {"a": 5.506, "b": 4.427, "c": 6.586, "beta": 113.77}, "sites": [["Sc", "2e", 0.1859, 0.25, 0.4147], ["Sc", "2e", 0.2303, 0.25, 0.9069], ["Rh", "2e", 0.6482, 0.25, 0.3048], ["Ge", "2e", 0.6785, 0.25, 0.798]]}}, "notes_on_the_results": {"notes": ["No lower state came from starting with parallel spins."]}, "run_times": {"relaxation_and_ground_state": ["The learned potential PET-MAD, first guess at the structure, which DFT may not use (8 atoms): 15 s on 4 vCPUs (AMD EPYC).", "r²SCAN single point, 4 runs (8 atoms): from 16 s (216 k-points, light settings) to 33 s (216 k-points, spin-polarised, light settings) on 4 vCPUs (Intel Xeon), summing to 98 s.", "r²SCAN single point (8 atoms, 576 k-points): 12 s on 16 vCPUs (Intel Xeon).", "r²SCAN relaxation (8 atoms, 270 k-points, 7 steps): 21 s on 16 vCPUs (Intel Xeon).", "r²SCAN single point with band energies (8 atoms, 300 k-points, bands at 420 k-points): 7 s on 16 vCPUs (AMD EPYC).", "Together these used 18 vCPU-minutes."]}}